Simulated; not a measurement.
{"formula": "GdRh2Si2", "space_group": "I4/mmm", "property": "plasma frequency and Fermi velocity", "method": {"name": "r²SCAN", "program": "The DFT code and BoltzTraP2 26.3.1", "known_error": "In our tests on 28 metals, its plasma frequencies missed the measured ones by 13% in the median and were mostly too high, most of all in the magnets Fe and FeSn, at 1.7 and 2.6 times the measured."}, "notes": ["BoltzTraP2 interpolated the bands from 5484 irreducible k-points. The sums over the Fermi surface are at 300 K, without spin–orbit coupling. The plasma frequency is Drude's, unscreened. All electrons are taken to have one mean free path λ, which isn't calculated. Correlations that make electrons heavier are left out.", "These are the figures of the magnetic order that is given, and can change much with that order.", "The remaining notes are on the crystal's structure and ground state.", "r²SCAN can choose the wrong magnetic order in a metal."], "structure": {"cell": {"a": 4.049, "c": 10.022}, "sites": [["Gd", "2a", 0, 0, 0], ["Rh", "4d", 0, 0.5, 0.25], ["Si", "4e", 0, 0, 0.3765]], "relaxed_in": "r²SCAN", "starting_structure": "a calculated one from the Materials Project"}, "values": {"plasma_frequency_eV": 3.15, "rms_fermi_velocity_1e5_m_per_s": 5.02, "resistivity_times_mean_free_path_1e-16_ohm_m2": 27.1, "lowest_plasma_frequency_eV": 2.98, "highest_plasma_frequency_eV": 3.24, "resistivity_times_mean_free_path_along_best_axis_1e-16_ohm_m2": 25.1, "resistivity_times_mean_free_path_along_worst_axis_1e-16_ohm_m2": 31.9}, "ground_state": {"method": "r²SCAN", "program": "dft", "energy_above_hull_meV_per_atom": 0, "magnetic_order": "antiferromagnetic"}, "notes_on_the_results": {"notes": ["The plasma frequency is 3.24 eV in the ab plane and 2.98 along c, with a root mean square of 3.15.", "The resistivity times λ is 25.1 × 10⁻¹⁶ Ω m² in the ab plane and 31.9 along c, with a harmonic mean of 27.1."]}, "run_times": {"this_property": ["r²SCAN single point with band energies, 24 runs (10 atoms, 576 k-points, spin-polarised): from 10 s (bands at 56 k-points) to 52 s (bands at 320 k-points) on 16 vCPUs, summing to 11 min.", "BoltzTraP2, band interpolation and Boltzmann transport, 5 runs (10 atoms, 14 bands): from 6 s (56 irreducible k-points) to 35 s (2,023 irreducible k-points) on 4 vCPUs (Intel Xeon), summing to 63 s.", "BoltzTraP2, band interpolation and Boltzmann transport (10 atoms, 14 bands, 5,484 irreducible k-points): 3.4 min on 32 vCPUs (AMD EPYC).", "Together these used 4.8 vCPU-hours."]}}